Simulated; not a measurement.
{"formula": "Na3MoH8", "space_group": "I-42m", "property": "effective masses", "method": {"name": "r²SCAN without spin–orbit coupling or phonons, as the bare bands' conductivity masses, averaged over each edge's carriers at 300 K", "program": "The DFT code and BoltzTraP2 26.3.1"}, "notes": ["A carrier's mass is the harmonic mean over directions.", "The distance to the next band is the least at one k-point, among the states within 0.1 eV of the edge.", "The masses are averaged over magnetic domains.", "The moments are held in their order, which a real crystal may have lost at 300 K. Another order, even of nearly the same energy, can halve or double a heavy mass.", "The remaining notes are on the crystal's structure and ground state.", "r²SCAN can choose the wrong magnetic order, or give one to a crystal that really has none."], "caution": "Some of these results are doubtful; see the notes after them.", "structure": {"cell": {"a": 5.554, "c": 8.073}, "sites": [["Na", "2a", 0, 0, 0], ["Na", "4d", 0, 0.5, 0.25], ["Mo", "2b", 0, 0, 0.5], ["H", "8i", 0.122, 0.122, 0.3201], ["H", "8i", 0.2197, 0.2197, 0.5589]], "relaxed_in": "r²SCAN", "starting_structure": "a calculated one from the Alexandria database"}, "values": {"electron_mass_mₑ": 8.6, "electron_masses_by_direction_mₑ": {"in the ab plane": 10, "along c": 6.6}, "electron_density_of_states_mass_mₑ": 6.8, "effective_density_of_conduction_states_at_300_K_per_cm3": 4.4e+20, "distance_to_the_next_conduction_band_of_its_spin_eV": 1.74, "hole_mass_mₑ": 18, "hole_masses_by_direction_mₑ": {"in the ab plane": 16, "along c": 24}, "hole_density_of_states_mass_mₑ": 12, "effective_density_of_valence_states_at_300_K_per_cm3": 1e+21, "distance_to_the_next_valence_band_of_its_spin_eV": 1.3}, "ground_state": {"method": "r²SCAN", "program": "dft", "energy_above_hull_meV_per_atom": 0, "magnetic_order": "antiferromagnetic"}, "notes_on_the_results": {"notes": ["The magnetic cell is twice as large as the crystal's primitive cell. That folds the bands, so the next band can be the same one, brought from another wavevector.", "The remaining notes are on the crystal's structure and ground state.", "Without a U, the gap in r²SCAN of a compound with moments on an open d shell can be several times too narrow."], "on_the_method": {"known_error": "We have no test on magnets or on bands as narrow as its electrons' and holes', whose masses depend strongly on the functional, and whose real carriers often hop as small polarons."}}, "run_times": {"this_property": ["r²SCAN single point with band energies, 4 runs (24 atoms, 216 k-points, spin-polarised): from 12 s (bands at 50 k-points) to 42 s (bands at 320 k-points) on 16 vCPUs (AMD EPYC), summing to 2.0 min.", "BoltzTraP2, band interpolation and Boltzmann transport (24 atoms, 4 bands, 193 irreducible k-points): 5 s on 4 vCPUs (Intel Xeon).", "Together these used 33 vCPU-minutes."]}}